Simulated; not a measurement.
{"formula": "CsTmZnTe3", "space_group": "Cmcm", "property": "point defect", "of": {"defect": "V on Zn's site"}, "method": {"name": "r²SCAN+rVV10 supercell at one k-point, searched from several starting structures in PBEsol, corrected for its size, and set against HSE06's band edges", "program": "VASP 6.6.1, with our DFT code for the band edges and the permittivity, and pydefect 0.10.1 for the correction", "known_error": "Twenty-nine levels of Ti to Cu, nearly all in tetrahedral semiconductors, were 0.2 eV from measured ones on average, but both in gaps of over 3.5 eV were 0.8 too high; formation energies were 0.5 eV off for Schottky and Frenkel pairs, nearly all in halides, and a like calculation of neutral oxygen vacancies was 0.8 eV off."}, "notes": ["Charges from +3 to −3 were calculated, in a supercell of 48 atoms whose images lie 10.6 Å apart. There, at one mean-value k-point, away from Γ, VASP relaxed 40 defect structures with PBEsol, and then, with r²SCAN+rVV10, the best at each charge that the defect held. A relaxation stops, often at its first step in the second functional, once it is predicted to gain under 4 meV more in the first or 8 meV in the second, and that gain is counted. One that runs out of steps may have up to 50 meV left. The size correction (after Kumagai and Oba) uses a static permittivity of 7.1 to 13.5 by axis.", "The competing phases have Tm only as trivalent, so a real phase with another valence could raise the defect's least cost.", "Where V has a partly filled d or f shell, its levels are less sure, since r²SCAN misplaces such a shell.", "Only the nearest neighbours are listed, so longer bonds may be left out.", "The remaining notes are on the crystal's structure and ground state.", "Tm is calculated as trivalent, with its 4f electrons held in the core, so their moment and levels are left out. Its PAW file is pslibrary's, regenerated with an added f projector that was set by agreement with VASP.", "Tm's empty 4f level may really lie below the conduction band, and narrow the gap.", "The gap in r²SCAN+rVV10 is typically 20 to 30% too narrow, by our tests.", "With spin–orbit coupling a gap in r²SCAN+rVV10 is usually too narrow, so it needn't be nearer the real one than the gap without.", "The ground state's values with spin–orbit coupling are our DFT code's without it, plus the changes that VASP finds in r²SCAN, since our DFT code can't add it with our PAW files that hold 4f electrons in the core."], "caution": "Some of these results are doubtful; see the notes after them.", "values": {"host_band_gap_eV": 2.09, "stable_charges": [1, 0, -1], "transition_levels": [{"charges": "+1/0", "above_valence_band_eV": 0.64, "below_conduction_band_eV": 1.45}, {"charges": "0/-1", "above_valence_band_eV": 1.55, "below_conduction_band_eV": 0.54}], "formation_energy_with_fermi_level_at_valence_band_top_eV": {"+3": 1.01, "+2": 0.26, "+1": 0.08, "0": 0.72, "-1": 2.27, "-2": 4.39}, "formation_energy_with_fermi_level_in_mid_gap_eV": 0.72, "growth_for_these_energies": {"favours_the_defect": "most", "chemical_potentials_from_elements_at_0_K_eV": {"V": -0.9, "Zn": -0.86}, "in_equilibrium_with": ["solid CsTmTe₂ (structure by analogy)", "solid VTe from the Materials Project"]}, "unpaired_electrons": {"+1": 2, "0": 3, "-1": 4}, "capture_of_a_carrier": {"charge_before": 1, "captures": "electron", "zero_phonon_line_eV": 1.45, "relaxation_energy_eV": 0.35, "mean_phonon_energy_meV": 15, "huang_rhys_factor": 24.2, "classical_barrier_to_nonradiative_capture_eV": 0.85, "emission_peak_if_radiative_eV": 1.1, "emission_width_at_300_K_eV": 0.32}}, "structure": {"cell": {"a": 4.346, "b": 16.742, "c": 11.509}, "sites": [["Cs", "4c", 0, 0.2549, 0.25], ["Tm", "4a", 0, 0, 0], ["Zn", "4c", 0, 0.5401, 0.25], ["Te", "4c", 0, 0.9419, 0.25], ["Te", "8f", 0, 0.3784, 0.5547]], "relaxed_in": "r²SCAN+rVV10", "starting_structure": "a measured one from the Crystallography Open Database"}, "ground_state": {"method": "r²SCAN+rVV10", "program": "our DFT code", "energy_above_hull_meV_per_atom": 0, "magnetic_order_without_4f_moments": "none"}, "notes_on_the_results": {"notes": ["Aligned by the mean electrostatic potential, HSE06's valence-band top lies 0.22 eV below r²SCAN+rVV10's, and its conduction-band bottom 0.16 eV above r²SCAN+rVV10's, whose gap is 1.71 eV with the supercell's settings. These values leave out spin–orbit coupling, which narrows the ground state's gap by 0.24 eV. The 4f electrons of Tm are held in the core, so any band edge, level or trapping that they would bring is left out. Unless it is said below, a deep level stays put while those edges move, so its depth changes by that edge's shift.", "At a charge of +1, with two unpaired electrons and 91% of the atoms' spin on one V, it has 4 Te at 2.63 to 2.67 Å, where Zn had 4 Te at 2.63 to 2.72 Å. At a charge of 0, with three unpaired electrons and 92% of the atoms' spin on one V, it has 4 Te at 2.71 to 2.77 Å, where Zn had 4 Te at 2.63 to 2.72 Å. At a charge of −1, with four unpaired electrons and 85% of the atoms' spin on one V, it has 4 Te at 2.78 Å, where Zn had 4 Te at 2.63 to 2.72 Å.", "At a charge of +1 the defect can capture an electron from the conduction-band bottom, which frees 1.45 eV. The atoms then move, by 4.1 amu^½ Å in mass-weighted distance, and give 0.35 eV to phonons, so the emission peaks at 1.10 eV. Of that relaxation, 0.11 eV is the correction for the cell's size, mostly for the ions' polarisation beyond it. The motion and its forces are only those within the cell. By the forces that set off that motion, the phonons' mean energy is 15 meV, and so the Huang–Rhys factor is 24. That makes the band 0.17 eV wide at half its height in the cold, and 0.32 eV at 300 K. The two states' parabolas cross 0.85 eV up, which is the classical barrier to capture without light. Any error in HSE06's gap passes into these energies. Stiff modes rule the phonons' mean energy, so the Huang–Rhys factor is a lower bound. This isn't the light of a transition within V's own d or f shells, which wasn't calculated. In our tests in GaN, this method's emission peaks were 0.15 to 0.9 eV too low.", "With the Fermi level at the valence-band top, the formation energy is 8.28 eV at a charge of −3. By these runs that charge is never stable, and in a larger cell the defect may not keep it.", "The remaining notes are on the crystal's structure and ground state.", "The ground state's band edges weren't searched for again with spin–orbit coupling, so its gap with that may be too wide."]}, "run_times": {"this_property": ["Our DFT code, r²SCAN single point, 2 runs (12 atoms): 7 s (24 k-points) and 13 s (120 k-points) on 4 vCPUs (AMD EPYC).", "Our DFT code, r²SCAN single point with band energies (12 atoms, 24 k-points, bands at 49 k-points): 9 s on 16 vCPUs (Intel Xeon).", "Our DFT code, r²SCAN single point with band energies, 2 runs (12 atoms): 7 s (24 k-points, bands at 8 k-points) and 18 s (81 k-points, bands at 4 k-points) on 4 vCPUs.", "Our DFT code, HSE06 single point with band energies (12 atoms, 24 k-points, bands at 1 k-point): 2.1 min on 16 vCPUs (Intel Xeon).", "Our DFT code, r²SCAN DFPT Γ-point phonons, permittivity and Born charges with their ground state (12 atoms, 48 k-points, 768-point k-mesh for the field's response in a reduced basis): 4.2 min on one H100 GPU.", "pydefect, finite-size charge corrections, 43 runs: 1 to 4 s each on 4 vCPUs, summing to 95 s.", "Its runs, timed or not, include those on the perfect crystal, and any on an element, but not those behind its hull of competing phases."]}}